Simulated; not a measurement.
{"formula": "Ag8In", "space_group": "I4/mmm", "property": "relaxed structure and formation energy", "method": {"name": "r²SCAN", "program": "dft", "known_error": "On alloys and other crystals with few anions or none in our tests, it missed measured formation enthalpies by 0.05 eV per atom and volumes by 1.5% on average."}, "notes": ["A learned potential took the relaxation's first steps, and DFT finished it. No distortion of lower symmetry was looked for, except any that an order of spins or orbitals brings, so the crystal may be unstable against one.", "The hull is built from a list of measured and predicted phases of these elements, in the same method. Most of those were relaxed by a learned potential and then loosely by DFT, which in a few left the potential's cell as it was.", "In our tests the cohesive energies of 22 transition metals missed by 0.4 eV per atom on average, and a compound carries its elements' errors in proportion.", "The states at the Fermi level are averaged over about 0.1 eV.", "A label such as Ag1 counts that element's sites, in the structure's order.", "The formation energy is relative to fcc Ag and tetragonal In.", "Our list of phases has no other structure of this formula, so none was compared."], "values": {"formation_energy_eV_per_atom": -0.02, "energy_above_hull_meV_per_atom": 8, "cohesive_energy_eV_per_atom": 2.84, "band_gap_eV": 0.0, "states_at_fermi_level_per_eV_per_atom": 0.27, "unenhanced_sommerfeld_coefficient_mJ_per_K2_per_mol_of_atoms": 0.64, "density_g_per_cm3": 10.16, "volume_Å3_per_atom": 17.76, "magnetic_order": "none", "dimensions_of_bonding": 3, "is_polar": false, "nearest_neighbours_Å": {"Ag–Ag": 2.89, "Ag–In": 2.94}, "neighbours": {"Ag1": "10 Ag at 2.89 to 2.97 Å and 2 In at 2.94 Å [cuboctahedron]", "Ag2": "11 Ag at 2.90 to 2.93 Å and 1 In at 2.95 Å [cuboctahedron]", "In": "12 Ag (8 at 2.94 and 4 at 2.95 Å) [cuboctahedron]"}, "lowest_mixture_of_other_formulas": [{"formula": "Ag7In", "space_group": "Fm-3m", "share_of_atoms": 0.889, "formation_energy_eV_per_atom": -0.032, "structure_is_from": "Alexandria"}, {"formula": "Ag", "share_of_atoms": 0.111}], "energy_above_that_mixture_meV_per_atom": 8}, "structure": {"cell": {"a": 8.807, "c": 4.121}, "sites": [["Ag", "8h", 0.3313, 0.3313, 0], ["Ag", "8i", 0.3354, 0, 0], ["In", "2a", 0, 0, 0]], "relaxed_in": "r²SCAN", "before_relaxation": {"source": "a calculated one from the Alexandria database", "space_group": "I4/mmm", "cell": {"a": 8.793, "c": 4.28}, "sites": [["Ag", "8h", 0.3314, 0.3314, 0], ["Ag", "8i", 0.3353, 0, 0], ["In", "2a", 0, 0, 0]]}}, "notes_on_the_results": {"notes": ["The relaxed crystal is itself among the listed phases, one from Alexandria.", "No lower state came from starting with parallel spins."]}, "run_times": {"relaxation_and_ground_state": ["The learned potential PET-MAD, first guess at the structure, which DFT may not use (9 atoms): 15 s on 4 vCPUs (AMD EPYC).", "r²SCAN single point, 5 runs (9 atoms): from 10 s (192 k-points, light settings) to 49 s (192 k-points, spin-polarised, light settings) on 4 vCPUs (Intel Xeon), summing to 2.3 min.", "r²SCAN relaxation (9 atoms, 320 k-points, 6 steps): 24 s on 16 vCPUs (Intel Xeon).", "r²SCAN single point with band energies (9 atoms, 320 k-points, bands at 145 k-points): 14 s on 16 vCPUs (AMD EPYC).", "Together these used 20 vCPU-minutes."]}}